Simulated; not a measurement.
{"formula": "Zr2Cu2Ga3", "space_group": "Cmcm", "property": "electric field gradients and quadrupole couplings", "method": {"name": "r²SCAN", "program": "dft", "known_error": "In our tests on 74 crystals, 83 quadrupole couplings of various elements lay typically 10% from the measured ones, and within 25% four times in five, though small ones can be far off."}, "notes": ["The gradients are for atoms at rest. Vzz is the tensor's principal value of largest size. A coupling is the size of eQVzz/h, for the isotope's tabulated quadrupole moment Q (Stone, IAEA, INDC(NDS)-0833, 2021). A site's number counts its element's sites in the structure's order."], "caution": "Some of these results are doubtful; see the notes after them.", "structure": {"cell": {"a": 4.035, "b": 17.434, "c": 6.495}, "sites": [["Zr", "4c", 0, 0.0454, 0.25], ["Zr", "4c", 0, 0.8433, 0.25], ["Cu", "8f", 0, 0.3051, 0.5536], ["Ga", "4c", 0, 0.2175, 0.25], ["Ga", "8f", 0, 0.4351, 0.0606]], "relaxed_in": "r²SCAN", "starting_structure": "a calculated one from the Alexandria database"}, "values": {"sites": {"Zr1": {"Vzz_1e21_V_per_m2": -3.63, "asymmetry": 0.06, "isotope": "91Zr", "quadrupole_coupling_size_MHz": 15.4, "highest_NQR_line_MHz": 4.63}, "Zr2": {"Vzz_1e21_V_per_m2": 5.58, "asymmetry": 0.63, "isotope": "91Zr", "quadrupole_coupling_size_MHz": 23.7, "highest_NQR_line_MHz": 6.67}, "Cu": {"Vzz_1e21_V_per_m2": -1.37, "asymmetry": 0.28, "Vzz_axis": "at 45° to its shortest bond (to Ga)", "isotope": "63Cu", "quadrupole_coupling_size_MHz": 7.3, "highest_NQR_line_MHz": 3.7}, "Ga1": {"Vzz_1e21_V_per_m2": -4.94, "asymmetry": 0.55, "isotope": "69Ga", "quadrupole_coupling_size_MHz": 20.4, "highest_NQR_line_MHz": 10.7}, "Ga2": {"Vzz_1e21_V_per_m2": -1.57, "asymmetry": 0.9, "isotope": "69Ga", "quadrupole_coupling_size_MHz": 6.48, "highest_NQR_line_MHz": 3.66}}}, "ground_state": {"method": "r²SCAN", "program": "dft", "energy_above_hull_meV_per_atom": 9, "magnetic_order": "none"}, "notes_on_the_results": {"notes": ["By Löwdin's projections, Cu's d orbitals hold 9.68 electrons, and dxy + dx²−y² − (dxz + dyz)/2 − dz² is +0.03, with z along the axis of Vzz. These counts move charge from anions to cations, so they compare only between sites with like neighbours, and to about 0.03 electron. A positive imbalance makes Vzz more positive, but uneven p orbitals, which aren't counted, often outweigh it.", "At Zr1, Zr2, Ga1 and Ga2, a coarser mesh of k-points may change the gradient by up to a quarter, or by 0.04 × 10²¹ V/m² where it is small.", "Where the asymmetry is near 1, Vzz's sign and axis say little."]}, "run_times": {"this_property": ["r²SCAN single point with electric field gradients, 2 runs (14 atoms): 14 s (384 k-points) and 25 s (864 k-points) on 16 vCPUs (AMD EPYC).", "r²SCAN single point (14 atoms, 384 k-points): 19 s on 16 vCPUs (AMD EPYC).", "Together these used 15 vCPU-minutes."]}}